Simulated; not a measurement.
{"step": "N–H + H on an anion → bare N + H₂, in a cell of charge +1", "site": "a dangling bond on N, backed by two Si", "place": "3.3 Å into the amorphous Si₃N₄ from interface 1, the Ga face, (0001), of GaN under Si₃N₄", "stack": "Si₃N₄ on the polar faces of GaN", "series": ["the step X–H + H on an anion → bare X + H₂, in a cell of charge +1 (X is the site's own atom), at the dangling bonds in a stack of Si₃N₄ on the polar faces of GaN"], "model": "The clean cell has 292 atoms and is 11.5 × 11.5 Å in the plane. It repeats 12 Å of GaN and 11 Å of amorphous Si₃N₄, with no vacuum. In the plane the GaN has r²SCAN's lattice constant (a = 3.184 Å). The film is one small network of about 3.0 g/cm³, which stands in for the glass. 10% of its atoms are H, which its band edges and permittivity leave out. Interface 1 has 13 Ga–N bonds to the film. Interface 2 has seven N–Si bonds to the film, with three threefold N atoms left unbonded to it. Both faces' bonding was chosen by counting electrons, to fill every bond and to offset the crystal's polarisation. In r²SCAN the highest filled level, which lies mostly on N in the film, is 0.4 eV over the channel's valence edge. The cell has one twofold N atom, five fourfold N atoms and one fivefold Si atom. The cell is one of 48 networks that were annealed by switching bonds under a model of springs, with 21 H atoms on chosen sorts of site. The learned potential PET-MAD relaxed the lowest, and r²SCAN chose among eight for a low energy, a clean gap, a small field in the channel and a usual density. The cell was aged until 47 anneals and pushes with PET-MAD proposed nothing that r²SCAN put 0.01 eV lower. r²SCAN then relaxed its atoms and its period. A real interface has many local structures, and this is only one.", "method": "Plane-wave PAW DFT in our DFT code, with waves that fade out about a cutoff of 510 eV and end at 561, the one k-point (¼, ¼, ¼) and 0.01 eV of Gaussian smearing. A model of springs sketched routes for this step, with its possible partners and the sides from which they meet. PET-MAD and another learned potential followed those, and proposed 3 routes. The meta-GGA r²SCAN took a single point at each one's top, and relaxed the ends of each, with all atoms free in a fixed lattice. It ran a climbing-image nudged elastic band of five inner images on 2 of them, and the one with about the lowest top is given, with a preference for the named bonds and for low ends. The values in the screened hybrid HSE06 and the double range-separated hybrid HISS are single points on r²SCAN's structures. A charge's periodic images are removed by this study's own solution of Komsa and Pasquarello's model for layered dielectrics. A band edge is the bulk's in the same functional, lined up by the potential in its layer. Every functional's start, top and end were solved with a search for lower electronic states. This is one step at one site of one model, and another mechanism can be lower. The energies have no vibrations, tunnelling or temperature.", "known_errors": "Against 10 measured activation energies of H₂'s reaction with dangling bonds and of the H's loss, with zero-point terms, HSE06 was 0.35 eV off on average (16% of their size). That missed our marks, but beat predicting no change between like cases. The others' mean misses were: HISS 0.36 eV (17%), r²SCAN 0.39 eV (18%). At the Si and Ge of a channel, its barriers counted from H₂ in the gas were on average 0.33 eV too low (21%), and its energies to free an H atom 0.48 eV too high (18%). Some of the measured barriers count from H₂ dissolved in the oxide, which could move that first error by 0.1 eV (6%) either way. Those are all in Si, SiGe, SiC or SiO₂, and no other material's, passivant's or step's energy was checked. This stack's HSE06 barrier for holes from amorphous Si₃N₄ into GaN, at its (0001) face, is 0.10 eV (23%) over the median of 4 laboratories' measurements, which span 1.6 eV. This stack's HSE06 barrier for holes from GaN into amorphous Si₃N₄, at its (000-1) face, is 0.51 eV (11% of the latter layer's calculated gap) under the median of 2 laboratories' measurements. At the nitride's K centre (a dangling bond on Si with three N behind it), HSE06 had the neutral's spin on that Si, as measured, at 6 of 6 sites, and the measured negative U at 2 of 6 sites (with no value at 1). The mean of its two levels was 1.22 eV too low (27% of the gap). This is no independent check. In 162 cases drawn at random, a wider search from another seed found a top over 0.1 eV lower in r²SCAN for 11, by up to 1.05 eV (65% of its barrier). In 124 cases, VASP's r²SCAN barrier on the same structures differed by 0.01 eV on average (0.9%). A site alone was relaxed once from the clean stack's structure, with no search for lower forms. ", "notes": ["The hybrids' values are single points on r²SCAN's path.", "In HSE06 and r²SCAN the top has a hole in the stack's own bands, or on atoms further from the site. Its energy then may depend on this thin cell, so no barrier or reaction energy uses it.", "In HSE06 and r²SCAN the end has a hole in the stack's own bands, or on atoms further from the site. Its energy then may depend on this thin cell, so no barrier or reaction energy uses it.", "In HISS the top has spin or a change of bonds elsewhere in the stack. Its energy then depends on this thin cell, so no barrier or reaction energy uses it.", "In HISS the end has spin or a change of bonds elsewhere in the stack. Its energy then depends on this thin cell, so no barrier or reaction energy uses it."], "conventions": "The reaction energy is the end's less the start's. Each is this route's own local minimum, with the reactants or the products side by side, and their lowest form can lie well under it. Atoms keep their numbers in the clean stack, but for added ones and the site's own H, which follow those, and z runs across the layers. Each near atom is given in one periodic image, so a bond may cross the cell's edge. An IAO charge is an atom's charge in our DFT code's intrinsic atomic orbitals. This thin cell's gap is wider than the bulk's, so it can hold a carrier on atoms that it would leave in a thick layer.", "bonds_in_r²SCAN": {"broken": ["N169–H293", "N169–H294"], "formed": ["H293–H294"]}, "eV over the neutral dangling bond alone, H₂ in the gas and a hole at the valence edge of GaN": {"start": {"HSE06": -4.46, "HISS": -4.92, "r²SCAN": -3.7}}, "paths": {"r²SCAN": {"note": "These energies are of the electronic state that the band followed. With the atoms unmoved, the search for lower states lowered the top by 0.33 eV and the end by 0.32 eV. Only the start, top and end were searched.", "distance_along_it_angstrom": [0.0, 1.57, 2.94, 3.79, 5.16, 6.18, 7.29], "uncorrected_energy_eV": [0.0, 1.66, 1.97, 1.86, 4.67, 4.41, 4.35], "lengths_angstrom": {"N169–H293": [1.03, 1.03, 1.01, 1.01, 1.47, 1.97, 1.97], "N169–H294": [1.02, 1.18, 2.49, 2.95, 2.29, 2.7, 2.65], "N275–H294": [3.96, 3.54, 4.13, 4.29, 3.99, 4.61, 4.99], "H293–H294": [1.63, 1.58, 2.08, 2.18, 0.83, 0.74, 0.75]}}}, "hydrogen's_vibrations_in_r²SCAN": {"moving_atoms_with_all_others_held": ["H293", "H294"], "harmonic_modes_per_cm": {"start": [675, 922, 1017, 1523, 3190, 3296], "top": ["614i", 229, 548, 883, 996, 2638], "end": [244, 296, 418, 599, 749, 4233]}, "zero_point_energy_to_add_eV": {"barrier": {"H": -0.33, "D": -0.234}, "reverse_barrier": {"H": -0.077, "D": -0.055}, "reaction_energy": {"H": -0.253, "D": -0.179}}}, "electrons_in_HSE06": {"gap of GaN, eV": 3.21, "start": {"iao_charges": {"H293": 0.33, "H294": 0.34, "N169": -0.82, "N275": -1.1}}, "top": {"iao_charges": {"H293": 0.08, "H294": 0.0, "N169": -0.88, "N275": -1.09}, "hirshfeld_spins": {"N169": 0.5, "N1": -0.33, "N261": 0.17, "H294": 0.14}}, "end": {"iao_charges": {"H293": 0.0, "H294": -0.03, "N169": -0.8, "N275": -1.07}, "hirshfeld_spins": {"N169": 0.64, "N5": 0.35, "N261": 0.15}}}, "ends_in_r²SCAN": {"start": [{"atom": "H293", "bonds_angstrom": {"N169": 1.026}}, {"atom": "H294", "bonds_angstrom": {"N169": 1.023}}, {"atom": "N169", "bonds_angstrom": {"H294": 1.023, "H293": 1.026, "Si208": 1.793, "Si199": 1.836}, "bond_angles_degrees": [105.6, 107.0, 107.1, 110.1, 110.2, 116.8]}, {"atom": "N275", "bonds_angstrom": {"Si211": 1.76, "Si225": 1.76, "Si206": 1.78}, "bond_angles_degrees": [108.5, 124.0, 127.4]}], "end": [{"atom": "H293", "bonds_angstrom": {"H294": 0.747}}, {"atom": "H294", "bonds_angstrom": {"H293": 0.747}}, {"atom": "N169", "bonds_angstrom": {"Si208": 1.664, "Si199": 1.666}, "bond_angles_degrees": [110.5]}, {"atom": "N275", "bonds_angstrom": {"Si225": 1.752, "Si211": 1.765, "Si206": 1.772}, "bond_angles_degrees": [107.1, 124.7, 127.2]}]}, "near_atoms_in_r²SCAN_angstrom": {"start": {"H294": [0.93, -1.42, -0.55], "H293": [1.8, -0.06, -0.29], "H166": [-0.6, 0.73, 1.2], "N169": [1.77, -0.92, -0.85], "N287": [1.98, 1.12, 1.45], "N236": [-2.7, -0.49, -0.55], "N262": [1.05, 2.56, -0.77], "N243": [0.66, 0.48, -2.99], "Si208": [1.75, -0.71, -2.63], "Si225": [2.38, 2.3, 0.28], "H158": [-0.87, -1.94, -2.56], "H178": [-1.02, -3.3, 0.42], "Si191": [-2.89, -1.98, 0.34], "N177": [-1.72, -2.96, 1.08], "Si199": [3.27, -1.89, -0.44], "N264": [3.65, -1.1, 0.98], "N275": [3.65, 1.46, -0.61], "N278": [-0.18, -3.93, -1.39], "N266": [1.52, -2.34, -3.05], "Si231": [1.42, -3.64, -1.95], "N280": [2.66, -3.46, -0.72], "N151": [3.38, -0.1, -3.02], "Si206": [4.58, 0.46, 0.53], "N253": [2.58, 2.52, -3.0], "Si211": [3.85, 1.56, -2.36], "H152": [4.06, -0.76, -2.63], "N245": [4.67, 1.45, 1.96], "N286": [-5.46, -0.05, -0.23]}, "top, those over 0.1 Å from the start": {"H294": [0.0, 0.0, 0.0], "H293": [0.67, -0.42, -0.26], "H166": [-0.7, 0.87, 1.35], "N169": [1.73, -1.17, -0.95]}, "end, those over 0.1 Å from the start": {"H294": [-0.66, -0.93, -0.23], "H293": [0.05, -1.14, -0.3], "N169": [1.91, -0.87, -0.87], "Si208": [1.79, -0.7, -2.52]}}, "other_routes_in_r²SCAN": ["Its top lies 0.11 eV under the given one's, and in it N155–Si231 also breaks and N169–Si231 also forms."], "run_times": ["r²SCAN relaxation in our DFT code (292 atoms): 60 s on 16 vCPUs (AMD EPYC).", "r²SCAN single point with a search for lower states in our DFT code, 5 runs (291 to 293 atoms): 124 to 1,256 s each on 16 vCPUs (AMD EPYC, Intel Xeon).", "sketches of the reaction's routes from a model of springs: 4 s on 2 vCPUs (AMD EPYC).", "searches for saddles and their ends with a learned potential, and not DFT (293 atoms): 182 s on one shared H100.", "r²SCAN single point in our DFT code, 3 runs (293 atoms): 67 to 98 s each on 16 vCPUs (AMD EPYC, Intel Xeon).", "r²SCAN relaxation of a reaction's end in our DFT code, 7 runs (291 to 293 atoms): 153 to 652 s each on 16 vCPUs (AMD EPYC, AMD EPYC 9755, Intel Xeon, Intel Xeon Platinum 8488C).", "search of the reaction's routes with the learned potential PET-MAD (293 atoms): 1,244 s on 16 vCPUs (AMD EPYC).", "r²SCAN elastic band in our DFT code, 2 runs (293 atoms): 2,839 to 3,303 s each on 16 vCPUs (AMD EPYC 9755, Intel Xeon 6975P-C).", "HSE06 single point with a search for lower states in our DFT code (293 atoms): 457 s on one H100.", "HSE06 single point with a search for lower states in our DFT code, 4 runs (291 to 293 atoms): 852 to 14,199 s each on 32 vCPUs (Intel Xeon).", "HISS single point with a search for lower states in our DFT code, 5 runs (291 to 293 atoms): 897 to 5,942 s each on 32 vCPUs (AMD EPYC, Intel Xeon).", "r²SCAN displacements of hydrogen in our DFT code, 3 runs (293 atoms): 406 to 890 s each on 16 vCPUs (AMD EPYC, AMD EPYC 9755, Intel Xeon 6975P-C)."]}